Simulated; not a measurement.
{"formula": "CsNaC2", "space_group": "Pbcm", "property": "band gap", "method": {"name": "HSE06, without phonons or spin–orbit coupling, but for the values that name the coupling", "program": "dft", "known_error": "In our tests on crystals other than halides to which it gave 4 to 6 eV, HSE06 missed 14 measured band gaps by 0.4 eV on average, nearly always too narrow, and 28 edges of absorption by as much, either way."}, "notes": ["HSE06's band edges were sought on its k-mesh, at points where the ground state's bands lie at or near their edges, and where its own levels pointed to a narrower gap. So a place that symmetry doesn't fix is usually taken from those bands, and is only rough.", "Coordinates of k are in the reciprocal axes of the conventional cell."], "structure": {"cell": {"a": 8.304, "b": 6.912, "c": 6.521}, "sites": [["Cs", "4d", 0.1562, 0.0417, 0.25], ["Na", "4c", 0.5398, 0.25, 0], ["C", "4d", 0.2483, 0.562, 0.25], ["C", "4d", 0.373, 0.459, 0.25]], "relaxed_in": "r²SCAN", "starting_structure": "a calculated one from the Materials Project"}, "values": {"band_gap_eV": 4.55, "gap_type": "indirect", "valence_top_at": "near k = (0.5, 0.34, 0.02)", "conduction_bottom_at": "near k = (0.33, 0, 0)", "least_direct_gap_eV": 4.59, "least_direct_gap_at": "zone-boundary point k = (0.5, 0, 0)", "band_gap_with_spin_orbit_eV": 4.55}, "ground_state": {"method": "r²SCAN", "program": "dft", "energy_above_hull_meV_per_atom": 167, "band_gap_eV": 3.63, "magnetic_order": "none"}, "notes_on_the_results": {"notes": ["Spin–orbit coupling doesn't change the gap in r²SCAN on this structure, and so is taken not to change HSE06's."]}, "run_times": {"this_property": ["HSE06 single point with band energies (16 atoms, 3×3×3 k-mesh, bands at 10 k-points): 15 s on 16 vCPUs (AMD EPYC).", "r²SCAN+SOC single point with band energies (16 atoms, 36 k-points, with a search for the band edges over many further k-points): 14 s on 16 vCPUs (AMD EPYC).", "Together these used 7.7 vCPU-minutes.", "Of these, the runs added for a study of the band edges with spin–orbit coupling (methods run: r²SCAN+SOC) used 3.7 vCPU-minutes.", "A calculation may also rest on runs that weren't added for it."]}}